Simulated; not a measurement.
{"formula": "BaMgGa3", "space_group": "I-4m2", "property": "orbital make-up of the electronic states", "method": {"name": "r²SCAN, with Löwdin's projections of the states", "program": "our DFT code", "known_error": "In our tests on 61 crystals, our DFT code and VASP agreed within 0.05 eV on a centre and 1 point on a share nine times in ten, but another choice of orbitals often changes a share by 10 to 60% of itself, and typically moves a centre by 0.1 eV, or by 0.3 for an early metal's d and 0.7 for a metal's p."}, "notes": ["Our DFT code projects the states on free atoms' orbitals, made orthogonal by Löwdin's method, and our own script averages over energy, so counts and shares are approximate.", "A shell's centre is the mean energy of the middle 80% of its filled states, over all its element's atoms, and its marks are the means around their 10% and 90% points. Its count includes its share of the bonds, so a formally empty shell has one too.", "Energies are from the Fermi level, and states are counted down to −17 eV. A shell may have gaps between its marks, so its centre is a mean and needn't be a level. Weight in a distant band can pull a mark far out, and the centre too.", "Densities of states are of both spins, and are converged to about 5%, except beside narrow peaks and in dips. Those at the Fermi level are averaged over about 0.1 eV, so beside a steep edge they take in its tail.", "The rest of the states lies in shells that aren't named, such as most elements' outer s, or in no orbital, as between the atoms. Most metals' empty p shells aren't projected on, so their neighbours' counts and shares take in part of that weight.", "The empty d shell of Ba is projected on for the shares, and not for the counts.", "The d shell of Ba is wide enough to take in part of the neighbours' states, so its weight at the Fermi level can be too high.", "These states are calculated without spin–orbit coupling, which would split Ba 5p."], "values": {"filled_shells": {"Ba 5p": {"electrons_per_atom": 5.9, "centre_eV": -13.49, "lower_mark_eV": -13.6, "upper_mark_eV": -12.5}, "Ga 4s": {"electrons_per_atom": 1.3, "centre_eV": -6.25, "lower_mark_eV": -8.5, "upper_mark_eV": -2.7}, "Ga 4p": {"electrons_per_atom": 2.6, "centre_eV": -2.44, "lower_mark_eV": -7.3, "upper_mark_eV": -0.5}}, "states_at_the_fermi_level_per_eV_per_atom": 0.37, "mean_states_per_eV_per_atom_in_ranges_from_the_fermi_level": {"−1.5 to 0 eV": 0.5, "−0.3 to 0 eV": 0.4, "0 to 0.3 eV": 0.26, "0 to 1.5 eV": 0.34}, "shares_at_the_fermi_level_percent": {"Ga 4p": 60, "Ba 5d": 27, "Ga 4s": 5, "the rest": 8}, "states_at_the_fermi_level_per_eV_per_atom_of_its_element": {"Ba 5d": 0.5, "Ga 4s": 0.032, "Ga 4p": 0.37}}, "structure": {"cell": {"a": 4.543, "c": 11.481}, "sites": [["Ba", "2a", 0, 0, 0], ["Mg", "2c", 0, 0.5, 0.25], ["Ga", "2d", 0, 0.5, 0.75], ["Ga", "4e", 0, 0, 0.3854]], "relaxed_in": "r²SCAN", "starting_structure": "a calculated one from the Alexandria database"}, "ground_state": {"method": "r²SCAN", "program": "our DFT code", "energy_above_hull_meV_per_atom": 0, "magnetic_order": "none"}, "notes_on_the_results": {"notes": ["Within 1.5 eV of the Fermi level the density of states, per eV and atom and averaged over about 0.1 eV, is highest (0.76) at −0.90 eV. It stays above half of that from −1.88 to −0.38 eV, which reaches beyond those 1.5 eV. Within 1.5 eV of the Fermi level it is lowest (0.19) at +0.30 eV."]}, "run_times": {"this_property": ["Our DFT code, r²SCAN single point with density of states, 2 runs (5 atoms, 9×9×9 k-mesh, 16×16×16 k-mesh for the density of states): 19 to 21 s each on 16 vCPUs (AMD EPYC).", "Of these, the runs added for the analysis of the shells (methods run: r²SCAN) used 5.6 vCPU-minutes.", "Of these, the runs added for the analysis of the Fermi level (methods run: r²SCAN) used 5.1 vCPU-minutes.", "A calculation may also rest on runs that weren't added for it."]}}